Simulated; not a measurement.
{"material": "amorphous SiO₂/largely crystalline HfO₂ with an oxide layer of 75% Lu and 25% Rb", "family": "dipole layers between amorphous silica and largely crystalline hafnia", "design": {"dopant": "Rb", "codopant": "Lu", "share": 75}, "added_cations_1e14_per_cm2": {"Lu": 5.44, "Rb": 1.81}, "method": "Learned potentials made this structure. NEP89 quenched the two films, and PET-MAD relaxed them, and then, with every mass set to 25 u, melted the middle of the stack at 5000 K, held it at 3200 K for 4.5 ps, cooled it to 1400 K in 9 ps and then to 100 K, and relaxed it. r²SCAN at 500 eV (PAW, Γ point, dipole correction) then relaxed it for up to 12 steps, towards 0.12 eV/Å. Atoms tagged 0 stayed where the potentials put them, and those tagged 2 moved as one body. The undoped stacks' and crystalline oxides' values were calculated beforehand in the DFT code, with the same PAW files. A threshold shift is the vacuum step of a blank, which is the same stack with a layer of HfO₂, less this stack's.", "check_against_measurements": "This method missed its check: for six elements, differences between mean shifts were 0.32 V off, where 0.25 was allowed and predicting no change gives 0.44. That supports a large change's direction, and not its size. The other quantities are unchecked. No measured shift was compared for Lu. No measured shift was compared for Rb.", "limits": "There is no silicon channel, gate metal or fixed charge, and the layer was put at the interface by hand. The potentials have no explicit long-range electrostatics. PET-MAD's energies favour large dipoles more than r²SCAN's do, so it probably exaggerates differences between layers. The slab's free faces can set its gap. The melt's height is fixed by an assumed volume for each oxide, which the added thickness mostly repeats.", "note": "This is one small glass. Its step scatters from glass to glass by 0.6 to 1.2 V, depending on the layer, so only the mean of many is a prediction. A state's shares are as the DFT code divides it among the atoms, and another division would give other shares.", "zero_of_the_shifts": "The blank only adds HfO₂ to HfO₂, which should shift nothing, yet its vacuum step lies 0.26 ± 0.05 V from that of the stack with no layer, for an unknown cause. So the zero of these shifts is unsure by about that much, and those from the blank were mostly more negative than the measured ones.", "threshold_shift_of_all_cells_V": {"mean": -0.663, "standard_error": 0.092, "cells": 127, "mean_from_the_stack_with_no_layer": -0.401}, "r2SCAN": {"vacuum_step_hafnia_less_silica_eV": -1.868, "slab_gap_eV": 2.035, "highest_filled_state_shares": {"O": 0.96, "Si": 0.04, "Hf": 0.0, "Lu": 0.0, "Rb": 0.0}, "lowest_empty_state_shares": {"O": 0.48, "Si": 0.52, "Hf": 0.0, "Lu": 0.0, "Rb": 0.0}, "threshold_shift_V": 0.077, "largest_force_left_eV_per_angstrom": 1.153, "dopants": {"Lu": {"effective_coordination_number": 5.04, "oxygen_bond_angstrom": 2.183, "share_of_its_oxygens_on_Si": 0.62, "share_of_its_oxygens_on_Hf": 0.38}, "Rb": {"effective_coordination_number": 7.46, "oxygen_bond_angstrom": 3.021, "share_of_its_oxygens_on_Si": 0.86, "share_of_its_oxygens_on_Hf": 0.14}}, "Si_O_Si_bridges": 40, "oxygens_on_one_Si": 15, "O_O_bonds": 0}, "structure_from_the_learned_potentials": {"cell_angstrom": [10.5, 10.5, 29.0], "elements": "O O Si O Si O Si O O O O Si O Si O O Si O O O O O O Si O O O O Si O O O Si Si Si O O Si O O Si O Si O O Si Si O O Si O Si Si O Si Si O O O O O O O O O O O Si O O Si Si Hf O O Hf O Hf Hf O O O O O O Hf O Hf O O O O O Hf Hf O Hf Hf O O Hf Hf O O Hf Hf Hf O O Hf O Hf O O O O O O Hf Hf O O O Hf O Hf O O O O O O O O O O O O Hf O O O Hf Hf O O O Lu Lu Lu O O Rb O O Lu Rb O O Lu Lu O", "tags": "111000110001001010101111110011110111101001001100010100001011100110110101222222112212222211212222122111211211212111222212121211211121111121121121111111111111111111", "positions_angstrom": [[6.895, 4.053, 11.864], [3.199, 5.487, 10.057], [1.602, 5.62, 10.276], [10.055, 2.446, 8.937], [4.059, 4.326, 5.987], [10.076, 6.903, 7.778], [1.252, 9.274, 14.892], [4.807, 5.351, 16.383], [9.13, 8.247, 5.9], [6.52, 6.773, 7.741], [8.006, 0.011, 5.832], [4.399, 9.275, 10.502], [5.602, 4.932, 5.921], [1.937, 6.441, 5.679], [1.186, 7.062, 9.707], [5.473, 0.71, 6.569], [6.422, 8.198, 12.42], [7.048, 4.171, 7.973], [1.962, 1.52, 12.929], [9.766, 10.467, 7.685], [8.806, 0.243, 10.091], [5.327, 8.269, 9.582], [2.881, 9.008, 10.846], [3.368, 1.524, 9.414], [4.034, 2.984, 9.636], [10.312, 9.038, 11.298], [3.003, 5.303, 5.141], [2.064, 6.485, 7.304], [7.216, 1.819, 15.289], [6.391, 6.719, 11.613], [1.85, 1.669, 10.084], [6.432, 8.008, 13.983], [3.913, 1.186, 6.413], [8.859, 9.218, 10.718], [6.261, 5.255, 11.052], [1.725, 2.322, 15.645], [2.465, 9.336, 13.829], [9.46, 9.825, 6.195], [5.496, 5.025, 9.722], [7.665, 1.368, 8.026], [1.809, 9.397, 5.936], [8.115, 8.066, 9.754], [6.841, 5.403, 6.918], [6.835, 9.361, 7.945], [7.854, 8.986, 12.078], [0.673, 2.832, 9.996], [6.793, 7.977, 8.8], [0.389, 10.054, 5.411], [3.007, 0.001, 5.704], [1.941, 2.648, 14.049], [3.948, 2.685, 5.694], [4.041, 4.498, 9.058], [1.074, 7.456, 8.139], [0.328, 6.162, 5.374], [9.141, 1.09, 8.701], [9.542, 6.713, 6.252], [0.602, 3.678, 13.87], [3.537, 4.511, 7.467], [4.365, 0.406, 10.058], [6.683, 5.284, 14.106], [1.127, 4.288, 9.472], [3.166, 1.264, 7.859], [1.465, 8.93, 7.499], [10.45, 3.063, 11.43], [5.262, 9.193, 11.912], [2.218, 7.992, 5.174], [1.052, 5.424, 11.818], [7.662, 4.299, 13.4], [8.254, 5.712, 6.138], [5.713, 2.298, 15.655], [6.946, 0.243, 7.075], [0.046, 4.293, 12.481], [9.999, 8.934, 23.422], [2.995, 2.437, 21.853], [8.244, 4.841, 23.849], [8.248, 1.027, 22.334], [9.993, 2.439, 21.85], [4.746, 1.027, 22.337], [4.752, 5.329, 18.424], [3.082, 3.939, 18.019], [2.996, 7.685, 21.837], [1.247, 10.079, 23.854], [9.876, 9.592, 18.142], [8.25, 10.083, 23.855], [9.997, 5.158, 22.034], [6.498, 8.936, 23.426], [6.496, 10.412, 22.044], [1.249, 6.273, 22.317], [8.37, 7.989, 15.777], [8.378, 5.272, 16.447], [4.744, 10.083, 23.859], [1.225, 6.579, 20.196], [10.002, 7.685, 21.834], [2.998, 3.69, 23.435], [6.496, 3.694, 23.43], [8.245, 2.397, 23.806], [2.984, 2.623, 19.709], [9.995, 3.692, 23.432], [9.998, 10.412, 22.038], [6.504, 4.222, 18.298], [4.909, 0.238, 18.558], [8.226, 5.274, 18.519], [4.748, 2.395, 23.81], [0.914, 5.011, 16.453], [6.518, 8.015, 19.631], [1.247, 1.026, 22.332], [10.069, 2.703, 19.763], [9.944, 4.11, 18.265], [1.247, 7.637, 23.792], [9.976, 8.104, 19.683], [1.247, 4.835, 23.85], [1.321, 5.253, 18.402], [6.416, 1.51, 18.339], [4.564, 9.056, 19.58], [6.497, 5.159, 22.029], [8.25, 7.643, 23.788], [6.492, 2.438, 21.85], [2.999, 5.156, 22.036], [2.952, 7.768, 19.797], [8.248, 6.276, 22.315], [0.854, 7.714, 14.997], [4.748, 4.84, 23.851], [8.23, 6.631, 20.114], [2.997, 8.934, 23.425], [1.26, 1.283, 20.15], [8.188, 0.23, 18.306], [1.243, 2.392, 23.807], [2.964, 6.556, 18.224], [1.452, 9.073, 19.463], [8.394, 1.302, 20.028], [6.499, 7.688, 21.836], [6.534, 9.528, 18.036], [1.338, 3.834, 19.908], [4.728, 1.274, 20.24], [10.4, 1.674, 17.974], [3.124, 1.11, 18.155], [4.75, 7.642, 23.788], [4.794, 6.58, 20.154], [6.5, 2.86, 19.808], [2.997, 10.41, 22.041], [8.28, 3.844, 20.06], [4.674, 3.817, 19.955], [4.747, 6.274, 22.315], [1.191, 0.129, 18.128], [6.497, 6.732, 18.089], [8.196, 9.141, 19.882], [7.167, 0.469, 14.425], [6.695, 6.56, 15.758], [1.504, 10.062, 12.132], [10.0, 6.692, 16.109], [10.085, 6.722, 18.226], [10.482, 10.051, 14.177], [4.96, 1.421, 12.822], [1.612, 9.851, 16.387], [3.289, 3.564, 14.006], [3.969, 3.429, 15.977], [3.084, 6.549, 13.99], [9.105, 4.918, 12.89], [7.969, 2.954, 14.255], [10.256, 3.139, 16.265], [8.458, 9.384, 14.254], [8.323, 1.592, 16.494]]}, "structure_after_r2SCAN": {"cell_angstrom": [10.5, 10.5, 29.0], "elements": "O O Si O Si O Si O O O O Si O Si O O Si O O O O O O Si O O O O Si O O O Si Si Si O O Si O O Si O Si O O Si Si O O Si O Si Si O Si Si O O O O O O O O O O O Si O O Si Si Hf O O Hf O Hf Hf O O O O O O Hf O Hf O O O O O Hf Hf O Hf Hf O O Hf Hf O O Hf Hf Hf O O Hf O Hf O O O O O O Hf Hf O O O Hf O Hf O O O O O O O O O O O O Hf O O O Hf Hf O O O Lu Lu Lu O O Rb O O Lu Rb O O Lu Lu O", "tags": "111000110001001010101111110011110111101001001100010100001011100110110101222222112212222211212222122111211211212111222212121211211121111121121121111111111111111111", "positions_angstrom": [[7.181, 3.894, 11.372], [3.126, 5.495, 10.06], [1.544, 5.597, 10.269], [10.055, 2.446, 8.937], [4.059, 4.326, 5.987], [10.076, 6.903, 7.778], [2.1, 9.298, 14.767], [5.497, 5.427, 16.13], [9.13, 8.247, 5.9], [6.52, 6.773, 7.741], [8.006, 0.011, 5.832], [4.357, 9.145, 10.437], [5.602, 4.932, 5.921], [1.937, 6.441, 5.679], [1.102, 7.04, 9.708], [5.473, 0.71, 6.569], [6.5, 7.859, 12.163], [7.048, 4.171, 7.973], [2.265, 1.567, 12.865], [9.766, 10.467, 7.685], [8.86, 0.252, 10.089], [5.285, 8.231, 9.444], [2.803, 8.98, 10.671], [3.377, 1.453, 9.432], [3.924, 2.953, 9.665], [10.167, 9.129, 11.565], [3.003, 5.303, 5.141], [2.064, 6.485, 7.304], [7.691, 1.518, 14.988], [6.754, 6.496, 11.15], [1.827, 1.527, 10.055], [6.452, 7.442, 13.674], [3.913, 1.186, 6.413], [8.822, 9.228, 10.685], [6.695, 5.063, 10.374], [2.035, 2.25, 15.6], [3.07, 9.449, 13.48], [9.46, 9.825, 6.195], [5.354, 5.012, 9.561], [7.665, 1.368, 8.026], [1.809, 9.397, 5.936], [8.219, 8.11, 9.621], [6.841, 5.403, 6.918], [6.835, 9.361, 7.945], [7.736, 8.943, 11.913], [0.712, 2.756, 9.983], [6.793, 7.977, 8.8], [0.389, 10.054, 5.411], [3.007, 0.001, 5.704], [2.303, 2.63, 14.042], [3.948, 2.685, 5.694], [3.923, 4.466, 9.07], [1.074, 7.456, 8.139], [0.328, 6.162, 5.374], [9.141, 1.09, 8.701], [9.542, 6.713, 6.252], [0.913, 3.648, 13.825], [3.537, 4.511, 7.467], [4.372, 0.331, 10.095], [6.745, 4.735, 13.9], [1.125, 4.231, 9.472], [3.166, 1.264, 7.859], [1.465, 8.93, 7.499], [10.58, 2.91, 11.456], [5.206, 8.774, 11.802], [2.218, 7.992, 5.174], [1.023, 5.386, 11.803], [7.721, 3.92, 12.986], [8.254, 5.712, 6.138], [6.184, 1.829, 15.646], [6.946, 0.243, 7.075], [0.169, 4.157, 12.481], [10.815, 9.273, 23.067], [3.811, 2.776, 21.498], [9.06, 5.18, 23.494], [9.063, 1.366, 21.979], [10.809, 2.778, 21.495], [5.562, 1.366, 21.982], [5.518, 5.599, 18.129], [3.841, 4.196, 17.712], [3.811, 8.024, 21.482], [2.063, 10.418, 23.499], [10.716, 9.797, 17.699], [9.066, 10.422, 23.5], [10.813, 5.496, 21.679], [7.313, 9.275, 23.071], [7.311, 10.75, 21.69], [2.064, 6.611, 21.962], [9.041, 7.61, 14.777], [9.151, 5.185, 16.123], [5.559, 10.421, 23.504], [1.98, 6.928, 19.803], [10.818, 8.024, 21.479], [3.813, 4.029, 23.08], [7.312, 4.032, 23.075], [9.06, 2.736, 23.451], [3.776, 2.891, 19.369], [10.811, 4.03, 23.077], [10.814, 10.75, 21.683], [7.273, 4.499, 17.984], [5.771, 0.609, 18.005], [8.999, 5.55, 18.215], [5.564, 2.734, 23.455], [1.653, 5.132, 16.124], [7.307, 8.326, 19.18], [2.063, 1.365, 21.977], [10.845, 3.003, 19.472], [10.73, 4.398, 18.019], [2.062, 7.975, 23.438], [10.815, 8.347, 19.245], [2.063, 5.174, 23.495], [2.119, 5.499, 18.029], [7.364, 1.788, 18.069], [5.331, 9.395, 19.009], [7.313, 5.497, 21.674], [9.065, 7.982, 23.433], [7.308, 2.777, 21.495], [3.814, 5.494, 21.681], [3.764, 8.122, 19.411], [9.063, 6.615, 21.96], [1.926, 7.743, 15.094], [5.564, 5.178, 23.496], [9.031, 6.945, 19.751], [3.812, 9.272, 23.07], [2.063, 1.593, 19.767], [9.077, 0.485, 18.057], [2.058, 2.731, 23.452], [3.762, 6.817, 17.914], [2.274, 9.417, 19.043], [9.195, 1.59, 19.812], [7.315, 8.027, 21.481], [7.391, 9.823, 17.662], [2.14, 4.131, 19.583], [5.543, 1.566, 19.815], [10.852, 1.826, 17.773], [3.91, 1.48, 17.756], [5.566, 7.981, 23.433], [5.624, 6.946, 19.793], [7.277, 3.152, 19.488], [3.812, 10.749, 21.686], [9.044, 4.154, 19.751], [5.448, 4.139, 19.648], [5.563, 6.613, 21.96], [1.962, 0.466, 17.712], [7.312, 6.989, 17.665], [9.042, 9.429, 19.499], [7.746, 0.04, 14.403], [7.314, 6.309, 15.249], [1.657, 10.174, 12.082], [10.73, 6.707, 15.646], [10.769, 6.97, 17.766], [11.188, 9.876, 14.108], [5.172, 0.839, 13.051], [2.628, 10.034, 16.116], [3.666, 3.498, 13.974], [4.713, 3.489, 15.774], [3.685, 6.354, 13.618], [9.191, 4.652, 12.862], [7.928, 2.45, 13.628], [10.652, 3.321, 16.091], [9.192, 9.273, 13.682], [8.948, 1.709, 15.994]]}, "run_times": ["melt and quench of 2 cells with the learned potential PET-MAD, 64 runs (162 atoms): 2,003 to 5,338 s each on 4 vCPUs (AMD EPYC, Intel Xeon).", "r²SCAN relaxation, 128 runs (162 atoms): 145 to 901 s each on 16 vCPUs (AMD EPYC, Intel Xeon).", "HSE06 single point, 4 runs (162 atoms): 586 to 920 s each on 16 vCPUs (AMD EPYC, Intel Xeon)."]}